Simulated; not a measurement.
{"formula": "C24H27N3O8SZn", "space_group": "P1", "property": "band gap", "method": {"name": "HSE06, without phonons or spin–orbit coupling, but for the values that name the coupling", "program": "dft", "known_error": "In our tests on 150 semiconductors to which it gave 1 to 4 eV, HSE06 missed the measured gap by 0.3 eV on average, and was up to about 1 eV too narrow in ionic ones."}, "notes": ["Coordinates of k are in the reciprocal axes of the conventional cell."], "values": {"band_gap_eV": 3.5, "gap_type": "indirect, but nearly direct", "valence_top_at": "zone-boundary point k = (0, 0, 0.5)", "conduction_bottom_at": "zone-boundary point k = (0.5, −0.5, 0)", "least_direct_gap_eV": 3.52, "least_direct_gap_at": "zone-boundary point k = (0.5, 0, 0.5)", "band_gap_with_spin_orbit_eV": 3.5}, "structure": {"cell": {"a": 5.695, "b": 9.082, "c": 11.411, "alpha": 82.53, "beta": 85.12, "gamma": 89.68}, "sites": [["N", "1a", -0.0046, -0.0044, 0.0053], ["N", "1a", 0.0595, 0.7015, 0.3264], ["N", "1a", 0.5926, 0.6242, 0.9291], ["H", "1a", 0.0057, 0.1198, 0.2435], ["H", "1a", 0.1849, 1.0017, 0.6446], ["H", "1a", 0.2072, 0.3679, 0.0825], ["H", "1a", 0.2632, 0.3972, 0.6757], ["H", "1a", 0.2752, 0.083, 0.2228], ["H", "1a", 0.2564, 0.551, 0.9068], ["H", "1a", 0.4283, 0.2398, 0.5185], ["H", "1a", 0.3074, 0.2642, 0.8304], ["H", "1a", 0.3134, 0.098, 0.0181], ["H", "1a", 0.2707, 0.7804, 0.7823], ["H", "1a", 0.3731, 0.7865, 0.3685], ["H", "1a", 0.412, 0.5978, 0.5437], ["H", "1a", 0.3171, 0.1326, 0.4185], ["H", "1a", 0.4649, 0.3398, -0.009], ["H", "1a", 0.4271, 0.4337, 0.2367], ["H", "1a", 0.6205, 0.1811, 0.4029], ["H", "1a", 0.572, 0.8251, 0.1708], ["H", "1a", 0.6332, 0.9836, 0.203], ["H", "1a", 0.6742, 0.495, 0.1394], ["H", "1a", 0.7235, 0.6367, 0.983], ["H", "1a", 0.6433, 0.0644, 0.7832], ["H", "1a", 0.6748, 0.908, 0.9751], ["H", "1a", 0.8753, 0.9858, 0.4653], ["H", "1a", 0.7949, 0.2558, 0.6326], ["H", "1a", 0.7512, 0.5992, 0.2985], ["H", "1a", 0.7625, 0.4034, 0.4679], ["H", "1a", 0.9658, 0.7651, 0.6055], ["Zn", "1a", 0.025, 0.8597, 0.1737], ["C", "1a", 0.0896, 0.4831, 0.5228], ["C", "1a", 0.1098, 0.379, 0.6292], ["C", "1a", 0.163, 0.1869, 0.8578], ["C", "1a", 0.1674, 0.0938, 0.9633], ["C", "1a", 0.2417, 0.6996, 0.3937], ["C", "1a", 0.2311, 0.6737, 0.0516], ["C", "1a", 0.2634, 0.5934, 0.4908], ["C", "1a", 0.3562, 0.95, 0.6359], ["C", "1a", 0.3624, 0.5647, 0.9798], ["C", "1a", 0.3836, 0.4116, 0.0525], ["C", "1a", 0.4046, 0.8258, 0.7141], ["C", "1a", 0.471, 0.1485, 0.4667], ["C", "1a", 0.5246, 0.0108, 0.5466], ["C", "1a", 0.5353, 0.4108, 0.1567], ["C", "1a", 0.6263, 0.7609, 0.7026], ["C", "1a", 0.6563, 0.2631, 0.1867], ["C", "1a", 0.7434, 0.9418, 0.5353], ["C", "1a", 0.7949, 0.8173, 0.6131], ["C", "1a", 0.7948, 0.0763, 0.8327], ["C", "1a", 0.8122, 0.988, 0.94], ["C", "1a", 0.8948, 0.595, 0.3551], ["C", "1a", 0.9023, 0.4855, 0.4507], ["C", "1a", 0.9529, 0.273, 0.6762], ["C", "1a", 0.9724, 0.1798, 0.7885], ["O", "1a", 0.0108, 0.6631, 0.0698], ["O", "1a", 0.1228, 0.0355, 0.253], ["O", "1a", 0.3455, 0.7719, 0.0933], ["O", "1a", 0.5472, 0.1463, 0.171], ["O", "1a", 0.5684, 0.4782, 0.76], ["O", "1a", 0.6726, 0.8747, 0.2191], ["O", "1a", 0.8548, 0.2642, 0.226], ["O", "1a", 0.9483, 0.5938, 0.796], ["S", "1a", 0.6953, 0.5994, 0.7968]], "relaxed_in": "r²SCAN+rVV10", "starting_structure": "a measured one from the Crystallography Open Database"}, "ground_state": {"method": "r²SCAN+rVV10", "program": "dft", "energy_above_hull_meV_per_atom": 188, "band_gap_eV": 2.72, "magnetic_order": "none"}, "notes_on_the_results": {"notes": ["Spin–orbit coupling doesn't change the gap in r²SCAN on this structure, and so is taken not to change HSE06's.", "The remaining notes are on the crystal's structure and ground state.", "Its volume ends 6% smaller than in the measured structure from which it began. The calculation leaves out thermal and zero-point expansion."]}, "run_times": {"this_property": ["HSE06 single point with band energies (64 atoms, 16 k-points, bands at 4 k-points): 61 s on 32 vCPUs (AMD EPYC).", "r²SCAN single point, 2 runs (64 atoms): 11 s (16 k-points) and 43 s (72 k-points) on 16 vCPUs (AMD EPYC).", "r²SCAN single point with band energies, 2 runs (64 atoms, 16 k-points): 29 s (bands at 37 k-points) and 42 s (bands at 81 k-points) on 16 vCPUs (AMD EPYC).", "r²SCAN+SOC single point with band energies (64 atoms, 16 k-points, with a search for the band edges over many further k-points): 2.7 min on 16 vCPUs (AMD EPYC).", "Together these used 1.8 vCPU-hours.", "Of these, the runs added for a study of the band edges with spin–orbit coupling (methods run: r²SCAN, r²SCAN+SOC) used 77 vCPU-minutes.", "A calculation may also rest on runs that weren't added for it."]}}